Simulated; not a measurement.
{"formula": "Ag7Zr6F31", "space_group": "R-3", "property": "large polarons", "method": {"name": "r²SCAN, by Fröhlich's model and Feynman's solution of it, from the band masses, the Born charges and the vibrations at Γ", "program": "dft", "known_error": "In our tests on six simple semiconductors and halides, the electrons' coupling lay within 20% of the value that follows from measurements in five (listed by Devreese, arXiv:cond-mat/0004497) and was half of it in CuCl (whose measured phonon we took from memory), and holes, edges of d or f bands and compounds of Pb, Bi or Po weren't tested."}, "notes": ["Masses are in electron masses, at the polar phonons' energy from each band edge, and α is the Fröhlich coupling. The model leaves out short-range forces, which can trap a carrier whatever its α.", "Here k is in the reciprocal vectors of the cell that is given.", "The remaining notes are on the crystal's structure and ground state.", "r²SCAN puts Cu's and Ag's filled d levels too high, so such a compound's gap is typically 1 to 2 eV too narrow, and can close."], "caution": "Some of these results are doubtful; see the notes after them.", "values": {"electron_frohlich_coupling": null, "electron_polaron_binding_meV": null, "electron_polaron_mass_m_e": null, "hole_frohlich_coupling": null, "hole_polaron_binding_meV": null, "hole_polaron_mass_m_e": null, "mean_longitudinal_polar_phonon_meV": null}, "structure": {"cell": {"a": 13.959, "c": 9.751}, "sites": [["Ag", "3a", 0, 0, 0], ["Ag", "18f", 0.0287, 0.4453, 0.6568], ["Zr", "18f", 0.0541, 0.8661, 0.3292], ["F", "3b", 0, 0, 0.5], ["F", "18f", 0.0229, 0.4475, 0.9261], ["F", "18f", 0.0363, 0.9108, 0.7174], ["F", "18f", 0.0413, 0.429, 0.4032], ["F", "18f", 0.048, 0.2104, 0.4976], ["F", "18f", 0.0547, 0.8752, 0.1175]], "relaxed_in": "r²SCAN", "starting_structure": "a measured one from the Crystallography Open Database"}, "ground_state": {"method": "r²SCAN", "program": "dft", "energy_above_hull_meV_per_atom": 0, "magnetic_order": "none"}, "notes_on_the_results": {"notes": ["A vibration at Γ is imaginary, at 114i cm⁻¹, so the crystal would distort. That vibration's kinetic energy is 73% F and 25% Zr.", "ε∞ is 2.93. What follows is for the undistorted crystal, and leaves out any vibration that stays imaginary with the long wave's own field. By the others, 1/ε∞ − 1/ε₀, as a mean over directions, is 0.242. The longitudinal polar modes that screen most lie between 24 and 74 meV. One mean stands for them only roughly. Of all this, only ε∞ counts as a value.", "Electrons, at Γ: the conductivity mass is 0.77, and α uses ⟨√m⟩² = 0.77. Summed over the polar modes, α is 3.56, and with a mean phonon of 51 meV the length √(ħ/2mω) is 9.8 Å. The polaron is bound by 192 meV, and its mass is 1.7. None of these numbers for the electrons counts as a value, since the crystal would distort.", "Holes, at the zone-boundary point k = (0.5, 0, 0.5): the conductivity mass is 14, and α uses ⟨√m⟩² = 29. Summed over the polar modes, α is 22.06, and with a mean phonon of 51 meV the length √(ħ/2mω) is 1.6 Å. The polaron is bound by 2780 meV, and its mass is 62000. By direction and band, the masses run from about 15 to 130 or more, so one mass stands for them only roughly. The polaron's binding and mass are unsure, since so strongly coupled a carrier may well trap itself and hop, which a large polaron's model doesn't describe. None of these numbers for the holes counts as a value, since the crystal would distort, and since their band is so far from a parabola that the fitted conductivity mass may be far too light."]}, "run_times": {"this_property": ["r²SCAN DFPT Γ-point phonons, permittivity and Born charges with their ground state (44 atoms, 3×3×3 k-mesh, further k-points of its own for the field's response): 3.8 min on 16 vCPUs (AMD EPYC).", "r²SCAN single point with band energies, 2 runs (44 atoms, 3×3×3 k-mesh): 52 s (bands at 77 k-points) and 96 s (bands at 189 k-points) on 16 vCPUs (AMD EPYC).", "Together these used 1.7 vCPU-hours."]}}